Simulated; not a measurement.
{"property": "XPS core-level shifts at a defect", "host": "wurtzite GaN", "formula": "GaN", "space_group": "P6_3mc", "defect": "an interstitial O", "symbol": "O_i(-2)", "charge": -2, "series": ["Core-level shifts of O in wurtzite GaN", "Core-level shifts of the host's atoms around an interstitial guest in wurtzite GaN"], "method": "Every value is calculated by DFT, and not measured, in the plane-wave PAW program VASP 6.6.1. The cell has 156 sites, on a lattice from r²SCAN in our DFT code, with one mean-value k-point, a cutoff of 410 eV, a finer grid for the density than usual and the PAW files Ga_d_GW, N and O. The start is the lowest state of this charge in an earlier search of many sites, shapes and spins, in r²SCAN and HSE06. Its relaxation is in the meta-GGA r²SCAN, as a closed shell. That state's bonds, charges and core levels are used to choose at most three atoms, within 5.5 Å of the defect. On that structure, r²SCAN, the screened hybrid HSE06 and the GGA PBEsol give each one's binding energy as the difference of two total energies (ΔSCF), without and with a whole core hole. Its electron leaves the cell, the valence electrons relax, and the atoms and the other core electrons are held. The hole has no spin, and there is no spin–orbit coupling. Such an energy holds a constant of the PAW file, so only its shift is given, from a reference in the same supercell. Our own code aligns each cell with the perfect one by its far atoms' core levels, and takes out the potential of a charged defect's images, as Kumagai and Oba's point charges (Phys. Rev. B 89, 195205) in the crystal's calculated static permittivity. Bader charges are from critic2, with the smooth valence density summed in the whole density's basins, so they can differ from all-electron ones. The warm-ups start from neutral atoms' density, which in a charged cell draws a harmless warning from VASP's mixer (BRMIX).", "definitions": "A positive shift is to a higher binding energy. It's that between two peaks of one sample, with one Fermi level, in the limit of few defects. A defect that moves the Fermi level also moves all the peaks together, which isn't counted. A charged defect's own potential is counted, with no screening by free carriers or by a nearby defect of the other sign. The initial-state part is from the Kohn–Sham core level in the ground state, and the screening part is the rest, which is negative where the electrons screen the hole better than at the reference. The final state is the one that an SCF with a closed shell reached, and there are no satellites, widths or intensities. Few atoms lie beside a dilute defect, so a shift doesn't show that its peak could be seen. A small v is a vacancy.", "lab_check": "This method missed its lab check, whose mark was a mean miss of 25%. On 36 shifts of a host's atom with one or two known bonds changed, r²SCAN's mean miss was 0.63 eV, or 56% of the measured shifts' mean size (59% in HSE06 and 52% in PBEsol). Of the 34 that were measured at 0.3 eV or more, it gave 33 the right sign and 1 almost no shift, but it gave the smaller shift of Si–H in silicon the wrong sign. All are lines of O, C, Si, Ge or As, so no metal's line was checked, and none was measured at a lone defect in a bulk crystal. They are of the same bond at a surface, at an interface or in a film, where its strain, screening and charge differ. Our shift was too large in 13 of the 14 where our defect was charged (mostly O–H), and too small in 15 of the 22 where it was neutral. On 6 shifts between two forms of a guest, mostly in heavily doped or implanted samples, r²SCAN's mean miss was 2.55 eV (89%), with every sign right. Most of that miss is from two shifts in SiO₂ between forms of opposite charge, which it made about 2.5 times too large.", "known_error": "In our tests in r²SCAN, a cell about twice as large moved 35 shifts at 16 charged defects by a mean 0.02 eV (1.5% of their mean size) and at most 0.08, and 12 shifts at 6 neutral ones by a mean 0.04 eV (6%) and at most 0.15, at a deep defect in silicon. A cutoff of 600 eV with harder PAW files for the light elements moved 20 shifts by a mean 0.01 eV (0.7%). Like atoms' core levels in the perfect cells differ by up to 0.04 eV, and mostly by under 0.01, so a shift of under 0.1 eV means little. Searching 47 defects again, with three times the random moves, found a state that was over 0.1 eV lower at 5 of their 154 stable charges (3%), all in oxides.", "lines": [{"line": "O 1s", "atom": "O1", "which": "the defect's own O", "neighbours_in_r²SCAN": "3 Ga at 1.89 Å and 3 N at 2.36 to 2.37 Å", "Bader_charge_in_r²SCAN_e": -1.36, "against": "the line of O_N(+1) in the same crystal", "shift_eV": {"r²SCAN": -4.88, "HSE06": -4.95, "PBEsol": -4.61}, "agreement_between_methods": "The three methods agree on the sign. They span 0.34 eV, or 7% of their mean size.", "parts_in_r²SCAN_eV": {"initial_state": -5.21, "screening": 0.33}, "alignment_and_images_included_in_r²SCAN_eV": -0.95, "reference_sites_in_r²SCAN": [{"neighbours": "4 Ga at 2.03 to 2.04 Å", "Bader_charge_e": -1.32}]}, {"line": "Ga 2p", "atom": "Ga3", "which": "the Ga whose bonds the defect changes most, or one of several such, which is on or near a site of its own, 1.9 Å from the nearest part of the defect", "neighbours_in_r²SCAN": "1 O at 1.89 Å and 4 N at 2.02 to 2.05 Å", "Bader_charge_in_r²SCAN_e": 1.7, "against": "the line of Ga in the perfect crystal", "shift_eV": {"r²SCAN": -1.34, "HSE06": -1.36, "PBEsol": -1.33}, "agreement_between_methods": "The three methods agree on the sign. They span 0.03 eV, or 2% of their mean size.", "parts_in_r²SCAN_eV": {"initial_state": -1.4, "screening": 0.06}, "alignment_and_images_included_in_r²SCAN_eV": -0.61, "reference_sites_in_r²SCAN": [{"neighbours": "4 N at 1.95 Å", "Bader_charge_e": 1.61}]}, {"line": "N 1s", "atom": "N11", "which": "of the N at and around the defect, the one with the largest initial-state shift, which is on or near a site of its own, 2.5 Å from the nearest part of the defect", "neighbours_in_r²SCAN": "4 Ga at 1.88 to 2.02 Å", "Bader_charge_in_r²SCAN_e": -1.62, "against": "the line of N in the perfect crystal", "shift_eV": {"r²SCAN": -1.49, "HSE06": -1.52, "PBEsol": -1.44}, "agreement_between_methods": "The three methods agree on the sign. They span 0.08 eV, or 5% of their mean size.", "parts_in_r²SCAN_eV": {"initial_state": -1.49, "screening": 0.0}, "alignment_and_images_included_in_r²SCAN_eV": -0.6, "reference_sites_in_r²SCAN": [{"neighbours": "4 Ga at 1.95 Å", "Bader_charge_e": -1.61}]}], "structure_in_r²SCAN": {"shape": "One O lies between the sites, with 3 Ga at 1.89 Å and 3 N at 2.36 to 2.37 Å.", "largest_force_eV_per_Å": 0.03, "triplet_above_the_closed_shell_at_this_structure_and_k_point_eV": 2.69, "nearest_and_most_shifted_atoms": {"columns": "atom, x, y and z (Å from the defect's middle), Bader charge (e), and initial-state shift (eV; Ga 2p, N 1s and O 1s) from its own site in the perfect crystal, or for one of the defect's own atoms from its reference", "rows": ["O1 0.000 0.000 0.000 -1.36 -5.21", "Ga2 1.498 0.858 -0.766 +1.70 -1.40", "Ga3 0.001 -1.727 -0.768 +1.70 -1.40", "Ga4 -1.497 0.861 -0.769 +1.70 -1.39", "N5 -1.735 0.993 1.259 -1.59 -1.43", "N6 0.005 -2.004 1.259 -1.59 -1.42", "N7 1.741 0.994 1.262 -1.59 -1.42", "Ga8 0.002 1.771 1.731 +1.63 -0.83", "Ga9 -1.544 -0.900 1.733 +1.63 -0.83", "Ga10 1.550 -0.898 1.735 +1.63 -0.83", "N11 0.001 1.957 -1.558 -1.62 -1.49", "N12 1.703 -0.986 -1.555 -1.63 -1.48", "N13 -1.702 -0.986 -1.560 -1.62 -1.47", "Ga14 0.003 3.699 -0.840 +1.61 -0.82", "Ga15 -3.211 -1.854 -0.840 +1.61 -0.81", "Ga16 3.212 -1.856 -0.835 +1.61 -0.81"]}, "references": {"O_N(+1)": "One O lies on a 4-fold site of N, with 4 Ga at 2.03 to 2.04 Å."}, "primitive_cell_Å": ["3.1839 0.0000 0.0000", "-1.5920 2.7574 0.0000", "0.0000 0.0000 5.1846"], "supercell_matrix": [[3, -1, 1], [-2, -3, 2], [1, -2, -2]], "nearest_image_Å": 12.6}, "run_times": ["r²SCAN relaxation in VASP, with core levels and a triplet's single point, 2 runs (156 to 157 atoms): 1,274 to 2,662 s each on 16 vCPUs (AMD EPYC, Intel Xeon).", "r²SCAN relaxation of the perfect cell in VASP, with core levels (156 atoms): 701 s on 16 vCPUs (AMD EPYC).", "r²SCAN single point in VASP, and its Bader charges in critic2, 3 runs (156 to 157 atoms): 555 to 937 s each on 16 vCPUs (AMD EPYC).", "r²SCAN single points without a core hole and with each, in VASP, from a semilocal warm-up, 4 runs (156 to 157 atoms): 970 to 1,812 s each on 16 vCPUs (AMD EPYC).", "HSE06 single point without a core hole, in VASP, from a semilocal warm-up, 3 runs (156 to 157 atoms): 2,531 to 3,889 s each on 16 vCPUs (AMD EPYC).", "HSE06 single point with a core hole, in VASP, from a semilocal warm-up, 6 runs (156 to 157 atoms): 1,786 to 3,737 s each on 16 vCPUs (AMD EPYC, Intel Xeon).", "PBEsol single points without a core hole and with each, in VASP, from a semilocal warm-up, 4 runs (156 to 157 atoms): 486 to 1,484 s each on 16 vCPUs (AMD EPYC).", "PBEsol single point without a core hole, in VASP, from a semilocal warm-up (156 atoms): 181 s on 16 vCPUs (Intel Xeon)."]}